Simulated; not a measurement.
{"formula": "BaLaCdNbO6", "space_group": "P1", "property": "relaxed structure and formation energy", "method": {"name": "r²SCAN", "program": "dft", "known_error": "On oxides and halides in our tests, it missed measured formation enthalpies by 0.07 eV per atom and volumes by 1% on average. Its competing phases and elements may have used any of our builds. Put on one zero, their energies agreed within 0.13 meV per atom in nine of ten, but about one magnetic run in fifty ended in another state."}, "notes": ["A learned potential took the relaxation's first steps, and DFT finished it. No distortion of lower symmetry was looked for, except any that an order of spins or orbitals brings, so the crystal may be unstable against one.", "The hull is built from a list of measured and predicted phases of these elements, in the same method. Most of those were relaxed by a learned potential and then loosely by DFT, which in a few left the potential's cell as it was.", "In our tests the cohesive energies of 22 transition metals missed by 0.4 eV per atom on average, and a compound carries its elements' errors in proportion.", "A label such as O1 counts that element's sites, in the structure's order.", "Our list of phases has no other structure of this formula, so none was compared.", "In a wide-gap oxide of Ti, V, Nb, Ta, Mo or W, the gap in r²SCAN is typically 0 to 15% below the measured edge of absorption, by our tests."], "values": {"formation_energy_eV_per_atom": -2.931, "energy_above_hull_meV_per_atom": 32, "cohesive_energy_eV_per_atom": 5.98, "band_gap_eV": 3.64, "gap_is_direct": false, "least_direct_gap_eV": 3.7, "density_g_per_cm3": 6.65, "volume_Å3_per_atom": 14.42, "magnetic_order": "none", "dimensions_of_bonding": 3, "is_polar": true, "nearest_neighbours_Å": {"Nb–O": 1.95, "Cd–O": 2.25, "La–O": 2.41, "Ba–O": 2.59}, "neighbours": {"Ba": "12 O at 2.59 to 3.37 Å", "La": "6 O at 2.41 to 2.62 Å [5 more O at 3.39 to 3.46 Å]", "Cd": "6 O at 2.25 to 2.35 Å [CdO₆ octahedron, angles 79 to 95°]", "Nb": "6 O at 1.95 to 2.03 Å [NbO₆ octahedron, angles 81 to 98°]", "O1, O2 and O3": "1 Nb at 1.96 to 2.03 Å, 1 Cd at 2.26 to 2.35 Å, 1 La at 2.45 to 2.53 Å and 2 Ba (1 at 2.70 to 2.78 and 1 at 3.14 to 3.32 Å)", "O4": "1 Nb at 1.95 Å, 1 Cd at 2.31 Å (Nb–O–Cd 152°), 1 Ba at 2.59 Å and 1 La at 2.62 Å", "O5 and O6": "1 Nb at 2.00 to 2.03 Å, 1 Cd at 2.25 to 2.30 Å, 1 La at 2.41 to 2.47 Å and 2 Ba at 2.85 to 3.05 Å"}, "shortest_distances_of_other_pairs_Å": {"La–Nb": 3.48, "La–Cd": 3.54, "Ba–Nb": 3.58, "Ba–Cd": 3.58}, "lowest_mixture_of_other_formulas": [{"formula": "Ba3CdNb2O9", "space_group": "P-3m1", "share_of_atoms": 0.5, "formation_energy_eV_per_atom": -2.968, "structure_is_from": "the Materials Project"}, {"formula": "La3NbO7", "space_group": "Pnma", "share_of_atoms": 0.367, "formation_energy_eV_per_atom": -3.578, "structure_is_from": "the Materials Project"}, {"formula": "CdO", "space_group": "Fm-3m", "share_of_atoms": 0.133, "formation_energy_eV_per_atom": -1.257, "structure_is_from": "the Materials Project"}], "energy_above_that_mixture_meV_per_atom": 32}, "structure": {"cell": {"a": 5.837, "b": 5.858, "c": 5.873, "alpha": 90.45, "beta": 119.34, "gamma": 119.35}, "sites": [["Ba", "1a", 0, 0, 0], ["La", "1a", 0.0087, 0.487, 0.5253], ["Cd", "1a", 0.5066, 0.7508, 0.2558], ["Nb", "1a", 0.5057, 0.2555, 0.7525], ["O", "1a", 0.0366, 0.0787, 0.5534], ["O", "1a", 0.4599, 0.9505, 0.9042], ["O", "1a", 0.472, 0.5392, 0.569], ["O", "1a", 0.4856, 0.0753, 0.456], ["O", "1a", 0.617, 0.4817, 0.0984], ["O", "1a", 0.9775, 0.4711, 0.9305]], "relaxed_in": "r²SCAN", "before_relaxation": {"source": "a calculated one from the Alexandria database", "space_group": "P1", "cell": {"a": 5.901, "b": 5.948, "c": 5.958, "alpha": 90.38, "beta": 119.5, "gamma": 119.32}, "sites": [["Ba", "1a", 0, 0, 0], ["La", "1a", 0.0104, 0.4849, 0.53], ["Cd", "1a", 0.5095, 0.7516, 0.2591], ["Nb", "1a", 0.5089, 0.2575, 0.7546], ["O", "1a", 0.0373, 0.0855, 0.5567], ["O", "1a", 0.4569, 0.9493, 0.9], ["O", "1a", 0.47, 0.5429, 0.5723], ["O", "1a", 0.4906, 0.0841, 0.4561], ["O", "1a", 0.6315, 0.4868, 0.1063], ["O", "1a", 0.9832, 0.4721, 0.9287]]}}, "notes_on_the_results": {"notes": ["Through its 12 O, Ba shares faces with 1 La, 4 Cd and 4 Nb, edges with 4 La, and corners with 12 Ba and 1 La. Through its 6 O, La shares a face with 1 Ba, edges with 4 Ba, 2 Cd and 2 Nb, and corners with 1 Ba, 2 Cd and 2 Nb. Through its 6 O, Cd shares faces with 4 Ba, edges with 2 La, and corners with 2 La and 6 Nb. Through its 6 O, Nb shares faces with 4 Ba, edges with 2 La, and corners with 2 La and 6 Cd.", "The formation energy is relative to bcc Ba, double hcp La, hcp Cd, bcc Nb and O₂ molecules.", "No moments survive from a start with parallel spins.", "The band gap is indirect, from the zone-boundary point k = (0.5, −0.5, 0) to a point near k = (0.35, −0.35, 0.38). The least direct gap lies at the zone-boundary point k = (0.5, −0.5, 0). Here k is in the reciprocal axes of the conventional cell."]}, "run_times": {"relaxation_and_ground_state": ["The learned potential PET-MAD, first guess at the structure, which DFT may not use (10 atoms): 9 s on 4 vCPUs (AMD EPYC).", "r²SCAN single point (10 atoms, 4×4×4 k-mesh, spin-polarised): 37 s on 4 vCPUs (Intel Xeon).", "r²SCAN single point (10 atoms, 7×7×7 k-mesh): 7 s on 16 vCPUs (AMD EPYC).", "r²SCAN relaxation (10 atoms, 4×4×4 k-mesh, 6 steps): 13 s on 16 vCPUs (Intel Xeon).", "r²SCAN single point with band energies (10 atoms, 4×4×4 k-mesh, bands at 230 k-points): 20 s on 16 vCPUs (Intel Xeon).", "r²SCAN single point with band energies, 2 runs (10 atoms, 4×4×4 k-mesh): 18 s (bands at 15 k-points) and 22 s (bands at 52 k-points) on 4 vCPUs (Intel Xeon).", "Together these used 16 vCPU-minutes."]}}